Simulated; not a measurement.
{"formula": "LiSn2F5", "space_group": "Cc", "property": "effective masses", "method": {"name": "r²SCAN without spin–orbit coupling or phonons, as the bare bands' conductivity masses, averaged over each edge's carriers at 300 K", "program": "The DFT code and BoltzTraP2 26.3.1", "known_error": "In our tests against HSE06 with spin–orbit coupling, r²SCAN's mean masses were 8% off for the electrons of 12 semiconductors and 13% off for the holes of nine, which were mostly too light."}, "notes": ["A carrier's mass is the harmonic mean over directions.", "The distance to the next band is the least at one k-point, among the states within 0.1 eV of the edge.", "Spin–orbit coupling on its heavy atoms can change the masses markedly.", "Coordinates of k are in the reciprocal axes of the conventional cell.", "The remaining notes are on the crystal's structure and ground state.", "The gap of a halide in r²SCAN is typically 25 to 35% too narrow, by our tests."], "structure": {"cell": {"a": 13.153, "b": 5.299, "c": 8.333, "beta": 124.84}, "sites": [["Li", "4a", 0, 0.0082, 0], ["Sn", "4a", 0.1216, 0.4632, 0.4224], ["Sn", "4a", 0.3196, 0.0052, 0.3904], ["F", "4a", 0.0121, 0.1856, 0.2167], ["F", "4a", 0.0507, 0.34, 0.5946], ["F", "4a", 0.1752, 0.0508, 0.0885], ["F", "4a", 0.3338, 0.3638, 0.8275], ["F", "4a", 0.4447, 0.1614, 0.318]], "relaxed_in": "r²SCAN", "starting_structure": "a calculated one from the Alexandria database"}, "values": {"electron_mass_mₑ": 0.74, "electron_masses_by_direction_mₑ": {"along b": 0.56, "at 10° from the normal to the bc plane": 0.69, "at 10° from c": 1.2}, "electron_density_of_states_mass_mₑ": 1.2, "effective_density_of_conduction_states_at_300_K_per_cm3": 3.3e+19, "conduction_bottom_at": "near k = (1, 0.35, 0)", "distance_to_the_next_conduction_band_eV": 0.36, "hole_mass_mₑ": 2.0, "hole_masses_by_direction_mₑ": {"at 4° from a": 1.0, "along b": 2.4, "at 4° from the normal to the ab plane": 13}, "hole_density_of_states_mass_mₑ": 3.8, "effective_density_of_valence_states_at_300_K_per_cm3": 1.9e+20, "valence_top_at": "near k = (0.04, 0, −0.25)", "distance_to_the_next_valence_band_eV": 0.0}, "ground_state": {"method": "r²SCAN", "program": "dft", "energy_above_hull_meV_per_atom": 59, "magnetic_order": "none"}, "notes_on_the_results": {"notes": ["The remaining notes are on the crystal's structure and ground state.", "Another structure of this formula, one built by analogy with a form of NaSn₂F₅, in space group P4_2bc, lies 53 meV per atom below the crystal."]}, "run_times": {"this_property": ["r²SCAN single point with band energies, 5 runs (16 atoms, 45 k-points): from 6 s (bands at 69 k-points) to 22 s (bands at 320 k-points) on 16 vCPUs, summing to 63 s.", "r²SCAN single point with band energies, 2 runs (16 atoms, 45 k-points): 7 s (bands at 2 k-points) and 8 s (bands at 19 k-points) on 4 vCPUs (AMD EPYC).", "BoltzTraP2, band interpolation and Boltzmann transport (16 atoms, 4 bands, 607 irreducible k-points): 26 s on 4 vCPUs (Intel Xeon).", "Together these used 20 vCPU-minutes."]}}